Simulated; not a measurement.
{"reaction": "La(OH)3 → La(OH)2 + OH", "what": "Loss of OH from trihydroxolanthanum as a radical, in the gas", "ligands": {"OH": "hydroxo"}, "about": "Each species is calculated as one uncharged molecule in vacuum, in its lowest form found, whatever its form in a real solid, liquid or vapour. Molecules are chosen to fill series, and some have never been made.", "series": ["Loss of OH from M(OH)3 as a radical, in the gas", "Loss of X from LaX3 as a radical, in the gas", "Loss of OH from La(OH)Z2 as a radical, in the gas"], "method": {"program": "The DFT code, in Gaussian basis sets, with all electrons and scalar relativity (X2C).", "structures": "Shapes, conformers and spins were searched with the learned potential OrbMol-v2. The lowest few of each spin were then relaxed in PBE0-D3(BJ), which also gave the harmonic vibrations. That used x2c-TZVPPall on C and H, and the energies' basis on other atoms.", "energies": "Single points on those structures, each with a search for lower electronic states, in x2c-TZVPPall (quadruple zeta from K on) with added diffuse functions, and with no counterpoise correction. Open shells are unrestricted, and so is a singlet where that lowers it. Each species has the spin that is lowest in ωB97M-V, which is the main method. ωB97M(2) is a double hybrid. Its second-order term can fail badly for a partly filled d shell, above all in the first row.", "CCSD(T)": "On restricted Hartree–Fock orbitals, in x2c-TZVPPall, plus MP2's change on going to x2c-QZVPPall with added diffuse functions. Hf to Hg instead have cc-pwCVTZ-PP and cc-pwCVQZ-PP, with core potentials. The valence is correlated, with any shells just under it, and the rest is frozen. It isn't extrapolated to a complete basis.", "thermal_terms": "An ideal gas at 1 bar, of rigid rotors with PBE0-D3(BJ)'s unscaled harmonic vibrations. The entropy of modes under about 100 cm⁻¹ is damped by Grimme's formula. Only one conformer counts, so entropies and free energies of floppy molecules are rough. All the methods share these terms, and the spin–orbit shift.", "charges_and_bond_orders": "Intrinsic charges and spin populations come from the DFT code's own form of intrinsic atomic orbitals, and bond orders are Wiberg–Mayer indices in similar orbitals.", "spin_orbit_coupling": "Its shift is that of self-consistent two-component PBE0, in a triple-zeta basis with spin–orbit core potentials on heavy atoms. A light degenerate radical has its first-order lowering instead, and a free F, Cl or Br atom has its hydride's shift plus that lowering (an atom's from the DFT code's built-in PBE atom)."}, "check_against_measurements": "This reaction counts as unchecked, as the check had too few cases like it. On 30 measured transition metals' bond enthalpies (nearly all to F, Cl or methyl, and none of them to Zr or Hf), ωB97M-V is off by a mean of 18 kJ/mol (4.8%), and passes the marks that were set beforehand.", "check_of_the_search": "Of 139 random reactions that were searched again, with 2.5 times the effort and other random starts, 0 of 263 species and 2 of 32 saddles came out over 4 kJ/mol lower. The largest fall in a barrier was 41 kJ/mol (13%). The reaction enthalpies moved by a mean of 0.1 kJ/mol (0.04%). That leaves out 1 whose repeat hadn't ended.", "products_less_reactants": {"enthalpy_at_298_K_kJ_per_mol": {"ωB97M-V": 513.5, "PBE0-D3(BJ)": 488.2, "r²SCAN-D4": 492.9, "ωB97M(2)": 500.9, "CCSD(T)": 502.0}, "agreement": "The 5 values agree on its sign. They span 25 kJ/mol, or 5% of ωB97M-V's.", "its_parts_kJ_per_mol": {"ωB97M-V electronic energy": 520.7, "spin–orbit shift": -0.8, "PBE0-D3(BJ) zero-point energy": -8.8, "heating to 298 K": 2.3}, "PBE0-D3(BJ)_entropy_at_298_K_J_per_mol_K": 141, "ωB97M-V_Gibbs_energy_at_1_bar_kJ_per_mol": {"298 K": 472, "500 K": 442, "700 K": 414}, "D3(BJ)_dispersion's_part_of_PBE0's_value_kJ_per_mol": 1.3}, "the_broken_bond_in_PBE0-D3(BJ)": {"ligand": "OH", "distances_Å": {"La–O": 2.148}, "bond_order": 1.01, "relaxed_force_constant_N_per_m": 235, "ligand's_intrinsic_charge_e": -0.44, "ligand's_Bader_charge_e": -0.74, "electronic_energy_to_part_the_unrelaxed_fragments_kJ_per_mol": 503, "their_relaxation_afterwards_kJ_per_mol": {"the rest": -8, "the ligand": -1}}, "ceilings_on_the_rate": {"method": "A rough ceiling, as no path was searched: the equilibrium constant, times the rate at which the two products would rejoin if every collision of hard spheres 5 Å across did so, and at most kT/h. A barrier to rejoining, a change of spin or the need to line up makes the real rate lower, perhaps by powers of ten. It's the forward rate alone, in the high-pressure limit, so a small molecule at a reactor's pressure can be far slower, and a surface far faster. The rates aren't checked against measurements, and an error of 10 kJ/mol changes one 8-fold at 300 °C. The methods share their entropies, whose error can be tenfold too, and isn't in the spread.", "200 °C": {"log10_of_the_rate_per_s": {"ωB97M-V": -39.3, "PBE0-D3(BJ)": -36.5, "r²SCAN-D4": -37.0, "ωB97M(2)": -37.9, "CCSD(T)": -38.0}, "spread_across_methods_in_powers_of_ten": 2.8, "in_ωB97M-V": {"set_by": "the products' parting", "ΔH_kJ_per_mol": 512, "log10_of_the_prefactor_of_exp(−ΔH/RT)_per_s": 17.3}}, "300 °C": {"log10_of_the_rate_per_s": {"ωB97M-V": -29.4, "PBE0-D3(BJ)": -27.1, "r²SCAN-D4": -27.5, "ωB97M(2)": -28.3, "CCSD(T)": -28.3}, "spread_across_methods_in_powers_of_ten": 2.3, "in_ωB97M-V": {"set_by": "the products' parting", "ΔH_kJ_per_mol": 511, "log10_of_the_prefactor_of_exp(−ΔH/RT)_per_s": 17.2}}, "400 °C": {"log10_of_the_rate_per_s": {"ωB97M-V": -22.5, "PBE0-D3(BJ)": -20.5, "r²SCAN-D4": -20.9, "ωB97M(2)": -21.5, "CCSD(T)": -21.6}, "spread_across_methods_in_powers_of_ten": 2.0, "in_ωB97M-V": {"set_by": "the products' parting", "ΔH_kJ_per_mol": 510, "log10_of_the_prefactor_of_exp(−ΔH/RT)_per_s": 17.1}}}, "species": [{"species": "La(OH)3", "name": "trihydroxolanthanum", "formula": "H3LaO3", "spin": "singlet", "starts_relaxed": {"by the learned potential": 32, "by DFT, until clearly higher": 3}, "in_PBE0-D3(BJ)": {"bonds_to_the_centre": [{"ligand": "OH", "count": 3, "distances_Å": {"La–O": 2.148}, "bond_order": 1.01, "relaxed_force_constant_N_per_m": 235, "ligand's_intrinsic_charge_e": -0.44}], "angles_degrees": {"O–La–O": [116]}, "centre's_charge_e": {"intrinsic": 1.33, "Bader": 2.22}, "dipole_moment_D": 1.57, "highest_filled_level_eV": -7.85, "orbital_gap_eV": 6.74, "zero_point_energy_kJ_per_mol": 93.9, "entropy_at_298_K_J_per_mol_K": 359, "strongest_harmonic_infrared_bands_[cm⁻¹,km/mol]": [[282, 452], [377, 30], [395, 392], [518, 623], [3966, 244]], "atoms_Å": "La 0.000 0.000 0.000; O -0.843 0.958 -1.728; H -1.277 1.475 -2.402; O 1.595 1.048 0.985; H 2.199 1.608 1.466; O -1.374 -1.053 1.271; H -2.031 -1.392 1.874"}}, {"species": "La(OH)2", "name": "dihydroxolanthanum", "formula": "H2LaO2", "spin": "doublet", "⟨S²⟩_in_ωB97M-V": 0.75, "starts_relaxed": {"by the learned potential": 32, "by DFT, until clearly higher": 5}, "in_PBE0-D3(BJ)": {"bonds_to_the_centre": [{"ligand": "OH", "count": 2, "distances_Å": {"La–O": 2.09}, "bond_order": 1.17, "relaxed_force_constant_N_per_m": 276, "ligand's_intrinsic_charge_e": -0.36}], "angles_degrees": {"O–La–O": [114]}, "centre's_charge_e": {"intrinsic": 0.72, "Bader": 1.44}, "centre's_intrinsic_spin_population": 1.01, "dipole_moment_D": 0.24, "highest_filled_level_eV": -3.44, "orbital_gap_eV": 2.11, "zero_point_energy_kJ_per_mol": 62.6, "entropy_at_298_K_J_per_mol_K": 316, "strongest_harmonic_infrared_bands_[cm⁻¹,km/mol]": [[278, 120], [342, 182], [549, 174], [594, 120], [3958, 352]], "atoms_Å": "La 0.000 0.000 0.000; O -0.407 -1.936 -0.676; H -0.354 -2.855 -0.929; O 1.976 0.271 0.628; H 2.896 0.154 0.853"}}, {"species": "OH", "name": "hydroxyl radical", "formula": "HO", "smiles": "[OH]", "spin": "doublet", "⟨S²⟩_in_ωB97M-V": 0.753}], "run_times": ["search over shapes, conformers and spins, with the learned potential OrbMol-v2, 3 runs (2 to 7 atoms): 14 to 30 s each on 4 vCPUs (AMD EPYC, Intel Xeon).", "PBE0-D3(BJ) relaxations and vibrations, in the DFT code, 3 runs (2 to 7 atoms): 5 to 976 s each on 4 vCPUs (AMD EPYC).", "single points in four functionals, with PBE0's charges and bond orders, in the DFT code, 3 runs (2 to 7 atoms): 8 to 206 s each on 4 vCPUs (AMD EPYC).", "PBE0 single points without and with spin–orbit coupling, in the DFT code, 3 runs (2 to 7 atoms): 4 to 44 s each on 4 vCPUs (AMD EPYC).", "CCSD(T) in a triple-zeta basis, and MP2 in a quadruple-zeta one, in the DFT code, 2 runs (5 to 7 atoms): 56 to 103 s each on 8 vCPUs (AMD EPYC).", "CCSD(T) in a triple-zeta basis, and MP2 in a quadruple-zeta one, in the DFT code (2 atoms): 3 s on 4 vCPUs (AMD EPYC).", "PBE0-D3(BJ) single points of the two unrelaxed fragments, in the DFT code (5 atoms): 13 s on 4 vCPUs (AMD EPYC)."]}